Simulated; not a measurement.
{"formula": "Ti6O", "space_group": "P-31c", "property": "lattice thermal conductivity", "of": {"temperature_K": 300}, "method": {"name": "the phonons' Boltzmann equation with three-phonon, four-phonon and isotope scattering but none by electrons, and wave-like tunnelling between branches, on forces from r²SCAN", "program": "The DFT code, phono3py 4.13 and FourPhonon 1.3, with our own scripts for the force constants", "known_error": "In our test on six metals, against the lattice's part in published calculations that have the electrons' scattering, three came within 15% and three were about 2 to 4 times too high, and four carbides and nitrides that we checked for their high values were 4 to 9 times too high."}, "notes": ["The conductivity is a mean over directions, for the perfect lattice as it is at 0 K, whether or not that survives to this temperature.", "The force constants were fitted to the forces in 86 randomly displaced supercells, without the long-range forces of Born charges, which need a gap.", "In r²SCAN the crystal has no gap, or one of under 0.1 eV. Heat that electrons carry, which is most of a good metal's, is left out, and so is their scattering of phonons. In our test, InAs, InSb and black phosphorus, whose calculated gaps are under 0.1 eV, came within 13% of their measured conductivities. Cu, TiC and θ-TaN came within 15% of the lattice's part in published calculations that have that scattering, but W was 4 times as high. Al was about 2 to 3.5 times as high as published even without it.", "The strongest bonds set the cubic forces' share, which says little of a loosely held atom.", "The carriers' medians are weighted by the heat that each mode carries, and that of the free path needn't be the product of the other two. These medians follow whichever modes still carry the heat, so more scattering can raise them.", "Branches are counted from the lowest at each wavevector.", "The phonons' mesh has 605 wavevectors, and a listed mode's share of the heat is that of all its equivalent wavevectors together. The modes nearest Γ also stand for the longer waves that the mesh misses, so their shares, and those of the lowest frequencies, depend on the mesh.", "Tunnelling between branches is in the conductivity, and is left out of the shares of the heat and of the medians. Tunnelling isn't calculated again for any figure in grains, with one isotope or without four-phonon scattering.", "The grains' walls are taken to scatter every phonon.", "The heat capacity and the diffusivity too are the vibrations' alone.", "The supercells' electrons are smeared by 0.2 eV, which weakens any anomaly that comes from the Fermi surface.", "Wavevectors q are in the reciprocal axes of the conventional cell."], "structure": {"cell": {"a": 5.103, "c": 9.444}, "sites": [["Ti", "12i", -0.005, 0.3317, 0.619], ["O", "2c", "1/3", "2/3", 0.25]], "relaxed_in": "r²SCAN", "starting_structure": "a measured one from the Crystallography Open Database"}, "values": {"conductivity_W_per_m_K": 11, "conductivity_by_axis_W_per_m_K": {"a": 9.3, "b": 9.3, "c": 15}, "isotopically_pure_conductivity_W_per_m_K": 12, "conductivity_in_100_nm_grains_W_per_m_K": 8.0, "lattice_thermal_diffusivity_mm2_per_s": 4.7, "isochoric_heat_capacity_MJ_per_m3_K": 2.37, "heat_carriers": {"median_free_path_nm": 24, "median_speed_km_per_s": 3.5, "median_lifetime_ps": 7.3, "percent_of_heat_capacity_that_carries_half_the_heat": 2.7}, "frequency_below_which_heat_is_carried_cm-1": {"50%": 108, "90%": 206}, "percent_of_heat_by_frequency_cm-1": {"0 to 50": 14, "50 to 75": 16, "75 to 100": 14, "100 to 125": 17, "125 to 150": 9, "150 to 175": 9, "175 to 200": 9, "200 to 225": 5, "225 to 250": 3, "over 250": 3}, "percent_of_heat_by_branch": {"1": 14, "2": 19, "3": 19, "4": 6, "5": 9, "6": 2, "7 to 42": 31}, "modes_that_carry_the_most_heat": [{"branch": 3, "at": "q = (1/11, 0, 1/5)", "equivalent_wavevectors": 12, "frequency_cm-1": 68, "speed_km_per_s": 6.8, "lifetime_ps": 19, "percent_of_heat": 4.9}, {"branch": 2, "at": "q = (1/11, 0, 0)", "equivalent_wavevectors": 6, "frequency_cm-1": 28, "speed_km_per_s": 4.0, "lifetime_ps": 61, "percent_of_heat": 3.1}, {"branch": 5, "at": "q = (1/11, 0, 2/5)", "equivalent_wavevectors": 12, "frequency_cm-1": 112, "speed_km_per_s": 6.6, "lifetime_ps": 15, "percent_of_heat": 3.0}, {"branch": 3, "at": "q = (0, 0, 1/5)", "equivalent_wavevectors": 2, "frequency_cm-1": 53, "speed_km_per_s": 7.5, "lifetime_ps": 37, "percent_of_heat": 2.5}, {"branch": 3, "at": "q = (1/11, 0, 0)", "equivalent_wavevectors": 6, "frequency_cm-1": 42, "speed_km_per_s": 5.8, "lifetime_ps": 18, "percent_of_heat": 1.9}, {"branch": 2, "at": "q = (1/11, 0, 1/5)", "equivalent_wavevectors": 12, "frequency_cm-1": 38, "speed_km_per_s": 3.9, "lifetime_ps": 19, "percent_of_heat": 1.7}, {"branch": 10, "at": "q = (1/11, 0, 2/5)", "equivalent_wavevectors": 12, "frequency_cm-1": 156, "speed_km_per_s": 5.4, "lifetime_ps": 14, "percent_of_heat": 1.6}, {"branch": 1, "at": "q = (1/11, 0, 1/5)", "equivalent_wavevectors": 12, "frequency_cm-1": 33, "speed_km_per_s": 3.9, "lifetime_ps": 18, "percent_of_heat": 1.6}], "heat_capacity_weighted_anharmonic_linewidth_percent_of_frequency": 0.62, "cubic_forces_at_classical_thermal_displacements_percent_of_harmonic": 14, "four_phonon_percent_of_heat_carrying_phonons_scattering": 2, "tunnelling_percent_of_conductivity": 3}, "measured": ["Measured on Ti6O (phase not stated): thermal conductivity 4.39 W/(m K) (300 to 1100 K)."], "ground_state": {"method": "r²SCAN", "program": "dft", "energy_above_hull_meV_per_atom": 0, "magnetic_order": "none"}, "notes_on_the_results": {"notes": ["The conductivity would be 2% higher without four-phonon scattering, and unchanged in the relaxation-time approximation.", "Our own correction for the longest sound waves, which phono3py's mesh samples poorly, gives 8% of the conductivity.", "A separate calculation of its harmonic spectrum, by frozen waves, found no imaginary mode at its own wavevectors."]}, "run_times": {"this_property": ["Drawing of randomly displaced supercells: 2 s on 4 vCPUs (Intel Xeon).", "r²SCAN single point, 90 runs: from 32 s (42 atoms, 3×3×3 k-mesh) to 5.8 min (70 atoms, 48 k-points) on 16 vCPUs, summing to 2.8 h.", "phono3py and FourPhonon, phonon Boltzmann transport with three-phonon scattering and randomly sampled four-phonon processes, after a fit of force constants to given forces (14 atoms, 605 three-phonon q-points): 3.9 min on 16 vCPUs (AMD EPYC).", "Together these used 45 vCPU-hours."]}}